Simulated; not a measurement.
{"formula": "Cs3UF8", "space_group": "P6_3mc", "property": "electric field gradients and quadrupole couplings", "method": {"name": "r²SCAN+U (U = 1 eV on uranium)", "program": "dft", "known_error": "In our tests on 74 crystals, none a known magnet or with a U, 83 quadrupole couplings lay typically 10% from the measured ones, but small ones can be far off, and in four salts with nearly degenerate d orbitals Fe's Mössbauer splittings were mostly 1.6 to 3 times too large."}, "notes": ["The gradients are for atoms at rest. Vzz is the tensor's principal value of largest size. A coupling is the size of eQVzz/h, for the isotope's tabulated quadrupole moment Q (Stone, IAEA, INDC(NDS)-0833, 2021). A site's number counts its element's sites in the structure's order.", "Spin–orbit coupling is left out, which can move the gradients at and beside U. In our tests it moved some heavy elements' by next to nothing, and Bi's in Bi₂Se₃ by over half.", "The gradients are those of the magnetic state, whose order, uneven filling of the orbitals or slight distortion can give a site a gradient or an asymmetry that the structure's symmetry forbids. Where it makes a site's atoms differ, the largest is given. An NQR line leaves out the hyperfine field of that order, which would split it.", "The remaining notes are on the crystal's structure and ground state.", "The ground state's moments on uranium are the spins alone, without the orbital moments that spin–orbit coupling brings. The real moments on uranium, and their order, may be quite different, or they may vanish.", "In our tests on UO₂, CeO₂ and CeF₃, the gap in r²SCAN+U was about 1 to 3 eV too narrow (against the measured gaps in Chen and Kaltsoyannis, J. Phys. Chem. C 126, 11426, 2022; Lukens et al., Chemical Science, 2023; and Itoh et al., Journal of Luminescence, 2009).", "With spin–orbit coupling a gap in r²SCAN+U is usually too narrow, so it needn't be nearer the real one than the gap without.", "r²SCAN+U can choose the wrong magnetic order, or give one to a crystal that really has none."], "caution": "The crystal's structure or ground state is in some doubt; see the notes after the results.", "values": {"sites": {"Cs": {"Vzz_1e21_V_per_m2": -6.19, "asymmetry": 0.0, "Vzz_axis": "towards a neighbouring F", "isotope": "133Cs", "quadrupole_coupling_size_MHz": 0.514, "highest_NQR_line_MHz": 0.11}, "U": {"Vzz_1e21_V_per_m2": null}, "F1": {"Vzz_1e21_V_per_m2": -0.65, "asymmetry": 0.0}, "F2": {"Vzz_1e21_V_per_m2": 2.81, "asymmetry": 0.0}, "F3": {"Vzz_1e21_V_per_m2": 4.71, "asymmetry": 0.54}, "F4": {"Vzz_1e21_V_per_m2": 3.83, "asymmetry": 0.21}}}, "structure": {"cell": {"a": 9.142, "c": 7.067}, "sites": [["Cs", "6c", 0.1557, 0.8443, 0], ["U", "2b", "1/3", "2/3", 0.503], ["F", "2a", 0, 0, 0.2409], ["F", "2b", "1/3", "2/3", 0.1889], ["F", "6c", 0.204, 0.796, 0.4143], ["F", "6c", 0.4389, 0.5611, 0.6879]], "relaxed_in": "r²SCAN+U (U = 1 eV on uranium)", "starting_structure": "a guess, made by putting other elements into another crystal's structure, and relaxing or resizing it with learned potentials"}, "ground_state": {"method": "r²SCAN+U", "program": "dft", "energy_above_hull_meV_per_atom": 0, "magnetic_order": "ferromagnetic", "kind_of_order_is_decided_in_this_method": false}, "notes_on_the_results": {"notes": ["In 10²¹ V/m², Vzz comes out as −11.8 (asymmetry 0.00) at U. That isn't given as a value, since the f shell may be partly filled, and this calculation can't be relied on for which of its orbitals are filled.", "Among the atoms of Cs, Vzz lies along 6 different directions.", "The remaining notes are on the crystal's structure and ground state.", "The magnetic order is undecided, since the lowest states are too close to rank with confidence.", "The electrons with a U may settle in several states, and this is the lowest that a search found in this cell."]}, "run_times": {"this_property": ["r²SCAN+U single point with electric field gradients (24 atoms, 96 k-points, spin-polarised): 84 s on 16 vCPUs (Intel Xeon)."]}}